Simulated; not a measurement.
{"formula": "Na2ZnSn3", "space_group": "Cm", "property": "Mössbauer parameters", "of": {"nucleus": "119Sn"}, "method": {"name": "r²SCAN", "program": "dft", "known_error": "In our tests its isomer shifts missed 27 measured ones by 0.12 mm/s on average, and its splittings were typically a quarter off, and too large for tin(II)."}, "notes": ["The parameters are for atoms at rest. Velocities are for the γ ray of 23.87 keV. The splitting has the sign of eQVzz, for the excited level's tabulated quadrupole moment Q of −132 mb (Stone, IAEA, INDC(NDS)-0833, 2021). A site's number counts its element's sites in the structure's order.", "The isomer shift is against CaSnO₃ or SnO₂, from the density at the nucleus by a straight line that is fitted to the measured shifts of 27 sites. How well it ranks similar crystals hasn't been tested.", "Spin–orbit coupling is left out, which can move the gradients at and beside Sn. In our tests it moved some heavy elements' by next to nothing, and Bi's in Bi₂Se₃ by over half.", "Where the asymmetry is near 1, the signs and Vzz's axis say little."], "values": {"sites": {"Sn1": {"isomer_shift_mm_per_s": 2.18, "quadrupole_splitting_mm_per_s": 0.88, "Vzz_1e21_V_per_m2": -9.55, "asymmetry": 0.82, "Vzz_axis": "towards a neighbouring Zn"}, "Sn2": {"isomer_shift_mm_per_s": 2.22, "quadrupole_splitting_mm_per_s": 0.83, "Vzz_1e21_V_per_m2": -9.62, "asymmetry": 0.51, "Vzz_axis": "towards a neighbouring Zn"}, "Sn3": {"isomer_shift_mm_per_s": 2.12, "quadrupole_splitting_mm_per_s": 1.1, "Vzz_1e21_V_per_m2": -12.4, "asymmetry": 0.65, "Vzz_axis": "along b"}}, "mean_isomer_shift_mm_per_s": 2.17}, "structure": {"cell": {"a": 11.189, "b": 4.899, "c": 7.917, "beta": 133.73}, "sites": [["Na", "2a", 0, 0, 0], ["Na", "2a", 0.1261, 0, 0.6371], ["Zn", "2a", 0.3884, 0, 0.2251], ["Sn", "2a", 0.4052, 0, 0.5879], ["Sn", "2a", 0.6998, 0, 0.4047], ["Sn", "2a", 0.7329, 0, 0.0604]], "relaxed_in": "r²SCAN", "starting_structure": "a calculated one from the Alexandria database"}, "ground_state": {"method": "r²SCAN", "program": "dft", "energy_above_hull_meV_per_atom": 25, "magnetic_order": "none"}, "notes_on_the_results": {"notes": ["By Löwdin's projections, Sn1's valence shell holds 1.55 s and 3.03 p electrons, of which the p orbital along the axis of Vzz holds 1.19 electrons, and the two across it 0.92 each on average; Sn2's valence shell holds 1.58 s and 3.04 p electrons, of which the p orbital along the axis of Vzz holds 1.15 electrons, and the two across it 0.94 each on average; Sn3's valence shell holds 1.61 s and 3.29 p electrons, of which the p orbital along the axis of Vzz holds 1.34 electrons, and the two across it 0.98 each on average. These counts move charge from anions to cations, so they compare only between sites with like neighbours, and to about 0.03 electron. In our tests such counts followed large changes of a gradient, but not always those of about 10%. In a few test crystals an s electron was worth about +3.6 mm/s of shift, and a p electron −0.4."]}, "run_times": {"this_property": ["r²SCAN single point with electric field gradients, 2 runs (6 atoms): 22 s (1,215 k-points) and 38 s (2,592 k-points) on 16 vCPUs (Intel Xeon).", "r²SCAN single point (6 atoms, 576 k-points): 68 s on 4 vCPUs (Intel Xeon).", "Together these used 21 vCPU-minutes."]}}